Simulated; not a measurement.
{"formula": "Sc2MgZnGa2", "space_group": "P-6m2", "property": "magnetic ground state among collinear orders", "method": {"name": "r²SCAN", "program": "dft", "known_error": "On metals with no moment on V to Ni or in an f shell in our tests, it told rightly whether a magnet has a net moment or is an antiferromagnet in 4 of 7, gave moments to 7 of 18 that have no magnetic order, and made weak magnets' moments several times too large. Its competing phases and elements may have used any of our builds. Put on one zero, their energies agreed within 0.13 meV per atom in nine of ten, but about one magnetic run in fifty ended in another state."}, "values": {"magnetic_order": "none", "kind_of_order_is_decided_in_this_method": true, "net_moment_μB_per_formula_unit": 0.0}, "structure": {"cell": {"a": 4.417, "c": 6.536}, "sites": [["Sc", "2g", 0, 0, 0.2544], ["Mg", "1c", "1/3", "2/3", 0], ["Zn", "1f", "2/3", "1/3", 0.5], ["Ga", "1d", "1/3", "2/3", 0.5], ["Ga", "1e", "2/3", "1/3", 0]], "relaxed_in": "r²SCAN", "starting_structure": "a calculated one from the Open Quantum Materials Database"}, "ground_state": {"method": "r²SCAN", "program": "dft", "energy_above_hull_meV_per_atom": 79}, "notes_on_the_results": {"notes": ["No lower state came from starting with parallel or opposed spins."]}}